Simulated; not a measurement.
{"material": "amorphous Sb₁₅Se₇₅Te₁₀", "nominal_atomic_percent": {"Sb": 15.0, "Se": 75.0, "Te": 10.0}, "how_its_cells_were_made": "A learned potential (a NEP) cooled 6 melts of about 100 atoms (starting temperature 1200 K) at 0.7 K/ps, under 0.3 GPa, and another, PET-MAD, annealed them. VASP, in r²SCAN+rVV10 without spin, then relaxed each glass's atoms and volume at 0 K. The melts were cooled under a load, which was chosen to bring six trial glasses near their measured densities. So fast a quench leaves more disorder than a real glass has, and the composition may really crystallise or unmix.", "cells": 6, "density": {"method": "The volume that VASP's r²SCAN+rVV10 gave after the learned potential's quench.", "known_error": "It was about 4% under the measured density in 32 chalcogenide glasses and films.", "g_per_cm3": 4.82}, "thermal_conductivity": {"method": "Calculated by the harmonic theory of Allen and Feldman, in r²SCAN+rVV10 without spin, by our plane-wave PAW DFT code. That relaxed each cell's atoms again at its volume, to 0.003 eV/Å, and found its force constants by perturbation theory, at 300 eV and Γ. They were interpolated to 4×4×4 wavevectors, with the long-ranged forces of the Born charges. Those forces are left out in cells 1, 2 and 3, where the filled and empty levels at that k-point, which may be a defect's, lie within 0.5 eV, and the levels there are smeared by 0.05 eV. A mode's diffusivity sums its couplings to the others by the heat flux, and we gave that sum's delta function a Gaussian's standard deviation of 0.31 to 0.33 meV, which is four spacings of the lower half of the modes. The modes have Bose–Einstein statistics, and the structure is frozen at every temperature. Anharmonicity, the long free paths of sound waves, any electrons' heat and a film's interfaces are left out.", "known_error": "It usually reads low, and it failed its check on changes. For about 35 chalcogenide glasses and films at room temperature, it gave a median of about 0.75 of the measured value, and 0.6 to 1.15 for eight in ten. Most bulk selenides read about 0.7, as did Ge₂Sb₂Te₅, the best-measured film, while one laboratory's films and two Te-rich glasses mostly read high. It followed the changes among bulk Ge–Ga–Se glasses, but among like tellurides it did worse than assuming none. Other temperatures are unchecked, and many such glasses soften or crystallise below 600 K.", "numerical_tests": "In tests on about ten chalcogenide cells, another k-point moved the value at 300 K by up to 4%, and the recommended 500 eV by about 1% at most. Leaving out the Born charges' forces lowered it by 2 to 6%. VASP's force constants, with our own sum, gave 7% more in one cell. Twice the atoms moved GeSe₂'s by −1 ± 3%.", "cautions": ["Some of these results are doubtful; see the notes after them."], "at_300_k_w_per_m_k": 0.144, "its_standard_error_over_the_cells": 0.003, "by_cell_at_300_k_w_per_m_k": {"1": 0.136, "2": 0.148, "3": 0.144, "4": 0.152, "5": 0.132, "6": 0.152}, "thermal_diffusivity_at_300_k_mm2_per_s": 0.112, "by_temperature_w_per_m_k": {"100 K": 0.134, "150 K": 0.14, "200 K": 0.142, "250 K": 0.143, "300 K": 0.144, "400 K": 0.145, "500 K": 0.145, "600 K": 0.145}, "notes_on_the_results": {"cautions": ["In cell 3, some interpolated modes away from Γ are imaginary, and are left out."]}}, "minimum_thermal_conductivity": {"method": "Cahill and Pohl's formula, for comparison, with the speeds of sound from Voigt's averages of VASP's r²SCAN+rVV10 elastic constants. For those a learned potential proposed how the ions follow a strain.", "known_error": "It reads high. For about 35 chalcogenides, the value at 300 K was a median 1.3 times the measured one, and 1.1 to 2.1 for eight in ten. Such cells' Young's moduli average about 14% under the measured ones, so the speeds are probably a little low.", "longitudinal_and_transverse_speeds_km_per_s": [2.08, 1.11], "at_300_k_w_per_m_k": 0.24, "at_high_temperature_w_per_m_k": 0.24}, "thermodynamics": {"method": "Our harmonic sums over the same r²SCAN+rVV10 modes of our DFT code, at constant volume.", "known_error": "They weren't checked against measurements. They leave out anharmonicity, expansion, the glass transition and the configurational entropy.", "heat_capacity_j_per_g_k": {"100 K": 0.211, "150 K": 0.241, "200 K": 0.255, "250 K": 0.262, "300 K": 0.266, "400 K": 0.27, "500 K": 0.273, "600 K": 0.274}, "vibrational_entropy_at_300_k_j_per_k_and_mole_of_atoms": 45.8, "zero_point_energy_mev_per_atom": 22.1}, "vibrations": {"method": "Our sums over the same harmonic r²SCAN+rVV10 modes and Allen–Feldman diffusivities of our DFT code, with the cells pooled. A participation ratio is 1 where all atoms share a mode's energy equally.", "known_error": "They weren't checked against measurements. In four cells of various glasses, VASP's wavenumbers agreed within about 5 cm⁻¹ (root mean square). So small a cell describes the lowest band poorly, and overstates a localised mode's participation ratio.", "columns": ["per cent of the modes", "their mean diffusivity in mm²/s", "per cent of the conductivity at 300 K", "their mean participation ratio at Γ", "per cent of the infrared intensity at Γ, by the Born charges of cells 4, 5 and 6"], "by_wavenumber_per_cm": {"0 to 20": [3.7, 0.423, 14.3, 0.41, 1.0], "20 to 40": [11.4, 0.259, 27.3, 0.5, 3.0], "40 to 60": [13.4, 0.181, 22.3, 0.49, 5.7], "60 to 80": [12.3, 0.131, 14.8, 0.45, 6.6], "80 to 100": [10.7, 0.096, 9.3, 0.37, 7.7], "100 to 120": [8.4, 0.06, 4.5, 0.28, 8.6], "120 to 140": [4.8, 0.031, 1.3, 0.14, 9.0], "140 to 160": [2.7, 0.023, 0.6, 0.08, 7.9], "160 to 180": [4.4, 0.027, 1.0, 0.1, 16.2], "180 to 200": [6.9, 0.032, 1.9, 0.14, 16.7], "200 to 220": [7.3, 0.026, 1.6, 0.15, 9.5], "220 to 240": [5.9, 0.015, 0.7, 0.11, 4.0], "240 to 260": [4.5, 0.006, 0.2, 0.06, 2.3], "260 to 280": [3.1, 0.003, 0.1, 0.04, 1.1], "280 to 300": [0.5, 0.002, 0.0, 0.03, 0.3], "320 to 340": [0.1, 0.0, 0.0, 0.02, 0.2]}}, "run_times": ["r²SCAN+rVV10 relaxation, perturbation theory and Allen–Feldman sums in our DFT code, 3 runs (97 to 103 atoms): 1,018 to 2,988 s each on 16 vCPUs (AMD EPYC).", "r²SCAN+rVV10 relaxation, perturbation theory with a field and Allen–Feldman sums in our DFT code, 3 runs (97 to 103 atoms): 861 to 3,429 s each on 16 vCPUs (AMD EPYC)."]}